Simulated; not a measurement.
{"formula": "SrGaSbO", "space_group": "P6_3mc", "property": "Seebeck coefficient against doping and temperature", "of": {"carriers": "electrons"}, "method": {"name": "Boltzmann equation at a constant relaxation time, on r²SCAN's bands with spin–orbit coupling", "program": "The DFT code and BoltzTraP2 26.3.1", "known_error": "In our only tests with gaps over 1 eV in r²SCAN, on three oxides and TiCoSb, whose gaps reach 2.2 eV, it fell short of all 14 measured coefficients, typically by a third. Our checks add no k-points between the lines that a note describes, so a value can occasionally be off by several times what they show, above all where many bands cross near an edge, as in a supercell."}, "notes": ["Each mass is that of one parabolic band with as many electrons and the same conductivity or Seebeck coefficient.", "While one sign of carrier conducts, the coefficient depends on how the relaxation time changes with energy, and not on its length. The second set of values has scattering in proportion to the density of states, which in doped crystals missed measurements by more, nearly always falling short, and sometimes had the wrong sign.", "The highest power factor is sought among the dopings of 10¹⁷ to 10²¹ per cm³ that give the coefficient the carriers' own sign, and leave the Fermi level within 0.5 eV of the gap.", "Doping only moves the Fermi level in the static crystal's bands, which is crude at 10²¹ per cm³. Phonon drag and polarons are left out, and whether the crystal can be so doped or so heated isn't calculated.", "The remaining notes are on the crystal's structure and ground state.", "The gap in r²SCAN is typically 20 to 30% too narrow, by our tests.", "With spin–orbit coupling a gap in r²SCAN is usually too narrow, so it needn't be nearer the real one than the gap without."], "caution": "Some of these results are doubtful; see the notes after them.", "values": {"net_doping_per_cm3": [1e+18, 1e+19, 1e+20, 1e+21], "seebeck_coefficient_microvolt_per_K": {"300 K": [-533, -336, -156, -47], "600 K": [-631, -434, -242, -88], "900 K": [-682, -489, -294, -120]}, "seebeck_coefficient_with_scattering_by_density_of_states_microvolt_per_K": {"300 K": [-480, -284, -108, -35], "600 K": [-571, -373, -184, -61], "900 K": [-607, -431, -239, -86]}, "seebeck_coefficient_by_axis_microvolt_per_K": {"a": {"300 K": [-534, -337, -157, -48], "600 K": [-633, -435, -244, -88], "900 K": [-684, -490, -295, -120]}, "c": {"300 K": [-508, -311, -121, -5], "600 K": [-574, -376, -181, -35], "900 K": [-620, -425, -230, -85]}}, "conductivity_over_relaxation_time_1e18_per_ohm_m_s": {"300 K": [0.096, 0.96, 9.3, 75], "600 K": [0.088, 0.87, 8.5, 73], "900 K": [0.081, 0.8, 7.9, 70]}, "conductivity_over_relaxation_time_by_axis_1e18_per_ohm_m_s": {"a": {"300 K": [0.14, 1.4, 14, 110], "600 K": [0.13, 1.3, 12, 110], "900 K": [0.12, 1.2, 12, 100]}, "c": {"300 K": [0.011, 0.11, 0.96, 2.4], "600 K": [0.0073, 0.072, 0.64, 2.4], "900 K": [0.005, 0.05, 0.45, 2.3]}}, "undoped_seebeck_coefficient_microvolt_per_K": {"600 K": 28, "900 K": -55}, "undoped_seebeck_coefficient_with_scattering_by_density_of_states_microvolt_per_K": {"600 K": 775, "900 K": 487}, "undoped_seebeck_coefficient_by_axis_microvolt_per_K": {"a": {"600 K": 36, "900 K": -53}, "c": {"600 K": -329, "900 K": null}}, "undoped_conductivity_over_relaxation_time_1e18_per_ohm_m_s": {"600 K": 9.6e-05, "900 K": 0.008}, "undoped_conductivity_over_relaxation_time_by_axis_1e18_per_ohm_m_s": {"a": {"600 K": 0.00014, "900 K": 0.012}, "c": {"600 K": 6e-06, "900 K": 0.00041}}, "undoped_carriers_of_each_sign_per_cm3": {"600 K": 500000000000000.0, "900 K": 4.9e+16}, "fermi_level_above_the_conduction_band_bottom_eV": {"300 K": [-0.09, -0.03, 0.04, 0.22], "600 K": [-0.25, -0.13, 0.0, 0.21], "900 K": [-0.43, -0.25, -0.06, 0.19]}, "conductivity_mass_in_electron_masses": {"300 K": [0.29, 0.29, 0.3, 0.38], "600 K": [0.32, 0.32, 0.33, 0.39], "900 K": [0.35, 0.35, 0.36, 0.4]}, "seebeck_mass_in_electron_masses": {"300 K": [1.4, 1.4, 1.4, 1.6], "600 K": [1.5, 1.5, 1.5, 1.5], "900 K": [1.5, 1.5, 1.5, 1.5]}, "highest_power_factor_over_relaxation_time_1e10_W_per_m_K2_s": {"300 K": 23, "600 K": 65, "900 K": 110}, "doping_at_that_power_factor_per_cm3": {"300 K": 2e+20, "600 K": 4e+20, "900 K": 6e+20}, "seebeck_coefficient_at_that_power_factor_microvolt_per_K": {"300 K": -122, "600 K": -140, "900 K": -154}, "gap_of_these_bands_eV": 1.19}, "structure": {"cell": {"a": 4.216, "c": 12.336}, "sites": [["Sr", "2b", "1/3", "2/3", 0], ["Ga", "2a", 0, 0, 0.2012], ["Sb", "2b", "1/3", "2/3", 0.2857], ["O", "2a", 0, 0, 0.0501]], "relaxed_in": "r²SCAN", "starting_structure": "a guess, made by putting other elements into another crystal's structure, and relaxing or resizing it with learned potentials"}, "ground_state": {"method": "r²SCAN", "program": "dft", "energy_above_hull_meV_per_atom": 7, "magnetic_order": "none"}, "notes_on_the_results": {"notes": ["The bands have a gap of 1.19 eV, against a gap of 1.40 eV without spin–orbit coupling.", "The sums count the calculated bands' states within 1.2 eV of the band edges, with BoltzTraP2's limit on the Fermi function's argument (fd._FD_XMAX) set to 60. For the second set, our script finds the mean squared velocity at each energy in bins of 0.005 meV, on up to eight randomly shifted k-meshes.", "BoltzTraP2 interpolated the bands from 305 k-points that symmetry leaves distinct, and misses further points near the edges by about 1 meV. The crystal's lattice planes lie up to 12.3 Å apart, so each k-point near a band edge was put on a line of 12 across the zone, at right angles to those planes. As a check, the sums were repeated with lines of half as many, and with a Fourier series that is smoother from one line to the next, each time with other random shifts. That changes the given tables of Seebeck coefficients and conductivities by 4% or less, with a coefficient's size taken as at least 86 μV/K and at most 500. Any that it changes by over 5%, or doesn't give, is null, as is an axis's coefficient wherever its conductivity is. So is any mass or power factor that rests on one, or itself changes by over 10%, or whose best doping isn't settled.", "At 900 K and light doping, the undoped crystal's own electrons and holes shrink the second set's values. Those values then hang on the gap.", "The undoped values hang on the gap, and the coefficient above all on the assumption that electrons and holes have the same relaxation time. At 900 K the two sets disagree even in its sign, so the bands alone don't settle it. At 600 and 900 K they hold only for a perfect crystal, since a real one's defects can outnumber so few carriers. At 300 K so few carriers cross the gap that they aren't given.", "The values without an axis are for grains of all orientations side by side. It can conduct under 5% as well along c as it does at best, so the coefficient there is of little use, and a few carriers of the other sign can set it.", "The remaining notes are on the crystal's structure and ground state.", "The crystal lies 7 meV per atom above another structure of this formula, one from our own calculations in space group R3m."]}, "run_times": {"this_property": ["r²SCAN+SOC single point with band energies, 4 runs (8 atoms, 72 k-points): from 14 s (bands at 24 k-points) to 27 s (bands at 96 k-points) on 16 vCPUs (AMD EPYC), summing to 78 s.", "r²SCAN+SOC single point with band energies (8 atoms, 72 k-points, bands at 109 k-points): 6.8 min on 4 vCPUs (Intel Xeon).", "BoltzTraP2, band interpolation and Boltzmann transport, 3 runs (8 atoms, 16 bands): from 18 s (305 irreducible k-points) to 28 s (269 irreducible k-points) on 4 vCPUs (AMD EPYC), summing to 70 s.", "Together these used 53 vCPU-minutes."]}}